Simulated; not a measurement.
{"film": "amorphous In–Ga oxide (In:Ga = 2:1)", "defect": "one H in an oxygen vacancy", "method": "Plane-wave PAW DFT in VASP 6.6.1, with the potentials In_d, Ga_d_GW, Zn, O and H, at 450 eV, in a periodic amorphous cell of about 72 metal atoms, made self-consistent at the one k-point (¼, ¼, ¼). Each run begins with a rough one in PBEsol, which in a charged cell gives a BRMIX warning, as it starts from neutral atoms. Every run is a single point at a structure that r²SCAN relaxed in our DFT code, in a cell that a learned potential had quenched. A defect's structure is a minimum from a search about one site. It needn't be the lowest there, nor its charge the stable one. The cell has one defect for about 100 O, and a uniform background cancels any charge. Its O are matched to the perfect film's by the least movement, which also names any vacant site, and a distance from the defect is from the nearest of that site and its H. r²SCAN and LAK are meta-GGAs, and HSE06 is a screened hybrid. A shift is a core electron's binding energy, as XPS sees it, less its element's mean in the perfect cell. An initial-state shift has no hole, and is that of the depth of r²SCAN's 1s level, for the metals too. A shift with the hole comes from the cost in total energy of taking an electron from one atom's O 1s, In 3d, Ga 2p or Zn 2p shell and out of the cell, while the valence electrons relax, without spin, and the atoms and the other core electrons are held. That cost less the 1s level's depth is set against its mean over eight O, or two atoms of that metal, drawn at random from the perfect cell, and the difference is added to the initial-state shift. A defect's cell is aligned with the perfect one on the levels of the half of the atoms that lie furthest from the defect. The atoms described are any hydroxyl's O, the nearest metal to any H on metal and, where electrons are trapped, the nearby metal or pair of metals whose spheres gain most s electrons in r²SCAN. Beside an H, those must also match the metals that hold the electrons in our DFT code. If that leaves no O or no metal, the most changed one is added, which is that within 4 Å whose 1s level the defect moves most, up or down. In, Ga and Zn count as bonded to O within 2.65, 2.35 and 2.5 Å, and to H within 2.45, 2.2 and 2.25, and H to O within 1.3.", "film's_making": "The film is modelled by 8 cubic, periodic and stoichiometric cells of 180 atoms, with no surface and no hydrogen of their own. A learned potential cooled each from a melt, at 10 K/ps from 1,900 to 700 K, at no pressure. r²SCAN relaxed the cells to zero pressure, though a cube keeps a shear stress of about 1 GPa, and aged them: it put a vacancy (neutral, and +2) or a proton at each O, or a hydride beside each metal atom, relaxed, undid that and relaxed again, and kept any form that was over 0.04 eV lower with no O–O or metal–metal bond. A wider search can still find lower ones. A sputtered or ALD film isn't made so, and its structure may differ.", "known_errors": "An initial-state shift can have the wrong sign beside a defect: in our first 450 or so defects, r²SCAN's hole added 0.4 to 1.0 eV at a hydroxyl, and took 0.3 to 1.0 eV from a metal with trapped electrons, 0.2 ± 0.1 from a hydride's metal and 0.1 ± 0.2 from an O beside a vacancy. Beside a charged defect that was alone, with no free carriers, the shifts would be roughly 0.2 eV higher for each positive charge and lower for each negative one, which can be 100% of them, and that isn't added. The few drawn atoms leave the zero of the shifts with a hole unsure by about 0.04 eV, or 8% of a shift of 0.5 eV. In five defects' cells, a cutoff of 600 eV or four k-points moved r²SCAN's shifts by at most 0.01 eV, or 2% of their mean size. Between gases, such shifts were within about 5% of those of PySCF with all electrons, though each metal had only two or three gases. No larger cell was tried, and no second code has repeated a film.", "lab_check": "Against hydroxyls' measured O 1s shifts in eight crystalline hydroxides and oxyhydroxides, r²SCAN's were 14% (0.16 eV) off on average, mostly too small, which passes our bar of 25%. LAK's and HSE06's were 12% off. In amorphous InGaZnO₄, ZnGa₂O₄ and ZnAl₂O₄, seven separations of O 1s from a metal's line, less the same in that metal's own oxide, were 92% (0.23 eV) off in r²SCAN, which misses that bar, though the sources themselves scatter by 0.1 to 0.3 eV. The shifts of metal–metal bonds in GaSe and InSe had the right sign and were 33% too small, but are too few for a test. No shift at a vacancy or a hydride was checked.", "series": "XPS shifts: single H atoms in oxygen vacancies in amorphous In–Ga oxide (In:Ga = 2:1)", "cell": {"name": "cell 1, site 134", "atoms_with_no_defect": "In48 Ga24 O108", "side_Å": 13.25, "film's_density_g/cm³": 6.44}, "charge": "−1", "hydrogen_is": "H on metal", "metals_about_the_vacant_site_in_the_perfect_film": "In3Ga", "atoms_within_4_Å_of_the_defect_or_described_below,_by_their_numbers_in_this_cell,_xyz_in_Å": "the vacant site: -2.17 -0.63 1.38; H 179: 0.00 0.00 0.00; In 44: -2.00 -0.92 -0.30; Ga 65: -0.26 0.22 1.90; In 47: 1.68 -0.40 -1.00; In 38: -4.08 0.39 1.26; O 81: 0.08 -1.70 1.77; Ga 51: -3.12 -2.86 2.02; O 132: -0.49 2.09 1.32; O 109: -1.18 0.27 3.52; O 169: -1.92 -3.08 0.61; O 101: -4.51 -1.54 2.11; O 117: -2.07 1.04 -1.39; Ga 55: -1.34 2.40 -0.30; O 85: 0.67 -2.13 -1.66; O 143: 1.52 0.51 2.44; O 92: 2.39 1.60 -0.59; O 174: 0.70 0.38 -2.83; O 138: -3.33 1.99 2.31; O 130: 2.91 -1.34 0.44; O 119: -2.84 -2.84 3.80; O 170: -0.16 2.91 -1.65; Ga 64: -0.15 -3.53 1.50; O 91: -2.12 -1.98 -2.06; In 12: 2.70 1.83 1.43; In 0: 2.19 -1.54 2.45; In 1: -2.78 1.49 4.27; In 41: -0.44 -1.56 -3.39; Ga 58: 1.63 3.08 -1.49; O 165: -5.04 1.06 -0.48; In 43: -1.01 1.69 -3.31", "about_this_form": ["A wider search in r²SCAN has since found a lower form at this site and charge.", "Its H is bonded as at charge +1, and metals nearby trap the two further electrons. Except in Ga-rich films with no In, such forms nearly always lie over their site's form at +1 in HSE06, even with the Fermi level at the conduction edge."], "atoms": [{"line": "O 1s of atom 101", "is": "the most changed O within 4 Å", "neighbours_(and_how_many_O_each_metal_has)": "Ga at 1.91 Å (4 O), In at 2.15 Å (4 O), In at 2.23 Å (6 O), In at 2.30 Å (5 O)", "from_the_defect_Å": 2.61, "in_the_perfect_film": "Ga at 2.05 Å (5 O), In at 2.08 Å (5 O), In at 2.12 Å (6 O), In at 2.24 Å (5 O)", "moved_from_there_Å": 0.29, "initial-state_shift_in_r²SCAN_eV": 0.45, "of_which_the_change_from_the_perfect_film_eV": 0.67, "shift_with_the_hole_eV": {"r²SCAN": 0.2, "LAK": 0.18, "HSE06": 0.19}}, {"line": "Ga 2p of atom 65", "is": "the nearest metal to an H on metal", "neighbours": "O at 1.87, 1.89, 1.95 and 1.98 Å; H at 1.93 Å; nearest metal In at 3.03 Å", "from_the_defect_Å": 1.93, "in_the_perfect_film": "O at 1.83, 1.90, 1.91, 2.04 and 2.09 Å; nearest metal Ga at 3.08 Å", "moved_from_there_Å": 0.26, "initial-state_shift_in_r²SCAN_eV": 0.49, "of_which_the_change_from_the_perfect_film_eV": 0.56, "shift_with_the_hole_eV": {"r²SCAN": 0.17, "LAK": 0.16, "HSE06": 0.2}}, {"line": "In 3d of atom 44", "is": "a metal with a share of the trapped electrons", "neighbours": "O at 2.05, 2.25 and 2.35 Å; H at 2.23 Å; nearest metal In at 2.91 Å", "from_the_defect_Å": 1.71, "in_the_perfect_film": "O at 2.06, 2.14, 2.17, 2.18, 2.19 and 2.37 Å; nearest metal Ga at 3.05 Å", "moved_from_there_Å": 0.87, "s_electrons_gained_in_r²SCAN": 0.19, "initial-state_shift_in_r²SCAN_eV": 0.55, "of_which_the_change_from_the_perfect_film_eV": 0.81, "shift_with_the_hole_eV": {"r²SCAN": -0.12, "LAK": -0.13, "HSE06": -0.12}}, {"line": "In 3d of atom 38", "is": "a metal with a share of the trapped electrons", "neighbours": "O at 2.05, 2.09, 2.15 and 2.23 Å; nearest metal In at 2.91 Å", "from_the_defect_Å": 2.16, "in_the_perfect_film": "O at 1.99, 2.02, 2.08, 2.22 and 2.23 Å; nearest metal Ga at 3.14 Å", "moved_from_there_Å": 0.25, "s_electrons_gained_in_r²SCAN": 0.05, "initial-state_shift_in_r²SCAN_eV": 0.06, "of_which_the_change_from_the_perfect_film_eV": 0.73, "shift_with_the_hole_eV": {"r²SCAN": -0.42, "LAK": -0.51, "HSE06": -0.43}}], "other_atoms_within_4_Å": {"columns": "the atom (and its neighbours), its distance from the defect in Å, its initial-state shift in r²SCAN, and the change in that from the perfect film, in eV", "rows": ["In 47 (5 O and 1 H, was 6 O) 2.00 0.53 0.03", "O 81 (InGa2, was In3Ga) 2.45 -0.32 -0.19", "Ga 51 (4 O, was 5 O) 2.51 0.37 0.58", "O 132 (InGa2) 2.52 0.67 0.12", "O 109 (In2Ga) 2.53 0.04 0.62", "O 169 (In2Ga2, was InGa2) 2.58 0.59 0.43", "O 117 (In3Ga, was In2Ga) 2.71 -0.13 0.23", "Ga 55 (4 O) 2.77 0.03 -0.05", "O 85 (In2Ga, was In3Ga) 2.78 0.03 -0.36", "O 143 (In2Ga) 2.92 0.19 0.44", "O 92 (In3Ga, was In2Ga) 2.93 0.75 0.08", "O 174 (In3Ga) 2.94 0.15 -0.18", "O 138 (In3) 3.01 -0.49 0.11", "O 130 (In3) 3.23 0.11 -0.01", "O 119 (In2Ga) 3.35 -0.07 0.32", "O 170 (InGa2, was In2Ga2) 3.35 0.03 -0.46", "Ga 64 (5 O, was 4 O) 3.54 0.34 0.08", "O 91 (In3) 3.55 -0.29 0.09", "In 12 (4 O) 3.56 0.46 0.16", "In 0 (6 O) 3.63 -0.14 -0.36", "In 1 (6 O) 3.64 -0.23 0.14", "In 41 (6 O) 3.76 -0.37 -0.31", "Ga 58 (4 O) 3.78 0.00 -0.31", "O 165 (In4, was In3) 3.80 -0.24 0.36", "In 43 (6 O) 3.85 -0.13 -0.10"]}, "initial-state_shifts_in_r²SCAN_of_the_cell's_107_O": {"mean_change_from_the_perfect_film_of_the_16_within_4_Å_eV": 0.14, "greatest_eV": {"here": 0.83, "at_the_same_sites_in_the_perfect_film": 1.0}, "number_over_+0.8_eV": {"here": 1, "at_the_same_sites_in_the_perfect_film": 2}}, "rough_addition_to_the_shifts_beside_the_defect_if_it_were_alone,_with_no_background_or_free_carriers,_as_a_point_charge_in_the_film's_calculated_static_permittivity_eV": -0.17, "mean_seconds_for_one_hole_on_16_vCPUs,_with_the_last_two_starting_from_r²SCAN's_orbitals": {"the start in PBEsol": 246, "r²SCAN": 375, "LAK": 490, "HSE06": 2159}, "run_times": ["r²SCAN ground state, with core levels and field gradients, in VASP, 2 runs (180 atoms): 796 to 1,201 s each on 16 vCPUs (AMD EPYC).", "single points with a core hole in r²SCAN, then LAK, then HSE06, in VASP, 4 runs (180 atoms): 2,312 to 4,404 s each on 16 vCPUs (AMD EPYC).", "LAK ground state, with core levels and field gradients, in VASP (180 atoms): 940 s on 16 vCPUs (Intel Xeon).", "HSE06 ground state, with core levels and field gradients, in VASP (180 atoms): 3,115 s on 16 vCPUs (AMD EPYC)."]}